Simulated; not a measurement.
{"formula": "La3BeCrS7", "space_group": "P6_3", "property": "altermagnetism and spin splitting", "method": {"name": "r²SCAN", "program": "dft", "known_error": "Its classing of a given order agreed with a second analysis for all 137 antiferromagnets in our tests, and r²SCAN overstated the largest splitting by 40% in the one metal that we set against photoemission (Yang et al., arXiv:2405.12575)."}, "notes": ["These values belong to the calculated collinear order, which may well not be the real one, and another order would have others.", "A mean splitting is over a k-mesh with points where symmetry allows no splitting, which in our tests made it typically 5% too low, and can hide most of a small one.", "The remaining notes are on the crystal's structure and ground state.", "r²SCAN can choose the wrong magnetic order, or give one to a crystal that really has none."], "caution": "Some of these results are doubtful; see the notes after them.", "values": {"is_altermagnet": true, "largest_spin_moment_within_a_sphere_μB": 2.66, "wave_type": "g", "mean_splitting_in_the_top_1_eV_of_filled_states_eV": 0.011, "mean_splitting_in_the_bottom_1_eV_of_empty_states_eV": 0.009, "largest_splitting_in_those_filled_states_eV": 0.068, "is_clearly_below_other_sorts_of_order": false, "best_other_order_less_best_altermagnet_meV_per_magnetic_atom": 0.1}, "structure": {"cell": {"a": 10.161, "c": 6.004}, "sites": [["La", "6c", 0.1422, 0.3907, 0], ["Be", "2b", "1/3", "2/3", 0.4135], ["Cr", "2a", 0, 0, 0.3019], ["S", "2b", "1/3", "2/3", 0.7632], ["S", "6c", 0.0794, 0.2153, 0.5557], ["S", "6c", 0.1117, 0.5914, 0.2857]], "relaxed_in": "r²SCAN", "starting_structure": "a calculated one from the Materials Project"}, "ground_state": {"method": "r²SCAN", "program": "dft", "energy_above_hull_meV_per_atom": 25, "magnetic_order": "antiferromagnetic"}, "notes_on_the_results": {"notes": ["In the calculated order, spins are opposed in all of the Cr–Cr pairs at 3.00 Å. The real crystal's pattern can be another.", "It is an altermagnet, of g-wave type. No translation or inversion takes one spin's atoms to the other's, but a sixfold screw rotation does. So the two spins' bands are split, with a sign that changes across four surfaces through Γ. Of the orders that were searched, the best that isn't an altermagnet lies within 0.5 meV per Cr of it, which is too close to rank. That compares the best order of each sort on the structure and k-points of the search's rougher runs, and so leaves out what each gains by relaxing. The two oppose about the same shares of the near pairs of spins, so a list of orders by those shares may show them as one. An order that alternates from cell to cell is no altermagnet. For each of the 3 distinct ways to double the cell, the one that is most like this order was also run, with no atom moved from this order's own relaxed structure. The lowest of those, which alternates across the (100) planes, lies within 0.5 meV per Cr of it, which is too close to rank. The energy that is given for the best other order counts the lowest of the doubled cells too.", "The splittings leave out spin–orbit coupling, and are between each band and the same band of the other spin at its k-point. The largest splitting found in the top 1 eV of the filled states is 0.068 eV, between −0.56 and −0.49 eV from the valence top, at a point near k = (0.25, 0.25, 0.36). Bands are paired in order of energy, which understates a splitting where they cross. Here k is in the reciprocal axes of the conventional cell.", "The remaining notes are on the crystal's structure and ground state.", "Without a U, the gap in r²SCAN of a compound with moments on an open d shell can be several times too narrow."]}, "run_times": {"this_property": ["r²SCAN single point, 3 runs (48 atoms, 48 k-points, spin-polarised): 38 to 68 s each on 16 vCPUs (AMD EPYC), summing to 2.6 min."]}}